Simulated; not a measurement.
{"formula": "RbBa4Sb3O", "space_group": "I4/mcm", "property": "Raman spectrum", "method": {"name": "harmonic modes at Γ, from force constants by displacements in r²SCAN+rVV10, and Born charges and Raman tensors by perturbation theory in r²SCAN, with Placzek's formula for a powder's areas at 532 nm and 300 K, off resonance", "program": "The DFT code, with our own scripts for the modes, their symmetries and their areas", "known_error": "In our tests on 40 insulators, half of 110 measured Raman lines were met within 1.4%, and nine in ten within 7%; the line of largest area was the one that is measured strongest in 8 of 10 crystals (whose spectra we took from memory), and no efficiency was set against a measured one."}, "notes": ["Strongest means of largest area. Widths aren't calculated, and a narrow line may stand taller.", "Only a few kinds of bond are examined in naming a mode's motion, so it may also stretch others.", "The values leave out spin–orbit coupling.", "The remaining notes are on the crystal's structure and ground state.", "Without spin–orbit coupling, a narrow gap in r²SCAN+rVV10 of a compound of Sb, Te, Hg or Tl can be too wide as well as too narrow."], "caution": "Some of these results are doubtful; see the notes after them.", "structure": {"cell": {"a": 8.954, "c": 16.461}, "sites": [["Rb", "4c", 0, 0, 0], ["Ba", "16l", 0.1577, 0.6577, 0.1549], ["Sb", "4a", 0, 0, 0.25], ["Sb", "8h", 0.3863, 0.8863, 0], ["O", "4b", 0, 0.5, 0.25]], "relaxed_in": "r²SCAN+rVV10", "starting_structure": "a calculated one from the Materials Project"}, "values": {"lines_allowed_by_symmetry": 15, "strongest_line_cm-1": 167, "strongest_line_percent_of_area": 32, "strongest_line_efficiency_1e-9_per_cm_per_sr": 930, "total_efficiency_1e-9_per_cm_per_sr": 2900, "lines": [{"frequency_cm-1": 48, "symmetry": "Eg", "area_percent_of_strongest": null, "kinetic_energy_and_motion": "Ba 87%"}, {"frequency_cm-1": 62, "symmetry": "B1g", "area_percent_of_strongest": 4, "kinetic_energy_and_motion": "Ba 91%"}, {"frequency_cm-1": 65, "symmetry": "B2g", "area_percent_of_strongest": 27, "kinetic_energy_and_motion": "Ba 97%"}, {"frequency_cm-1": 71, "symmetry": "Eg", "area_percent_of_strongest": 2, "kinetic_energy_and_motion": "Ba 95%"}, {"frequency_cm-1": 83, "symmetry": "Eg", "area_percent_of_strongest": 8, "kinetic_energy_and_motion": "Sb 87%"}, {"frequency_cm-1": 89, "symmetry": "B1g", "area_percent_of_strongest": 7, "kinetic_energy_and_motion": "Sb 91%"}, {"frequency_cm-1": 93, "symmetry": "Eg", "area_percent_of_strongest": 39, "kinetic_energy_and_motion": "Sb 89%"}, {"frequency_cm-1": 100, "symmetry": "Eg", "area_percent_of_strongest": 1, "kinetic_energy_and_motion": "Ba 90%"}, {"frequency_cm-1": 111, "symmetry": "A1g", "area_percent_of_strongest": 16, "kinetic_energy_and_motion": "Ba 98%"}, {"frequency_cm-1": 120, "symmetry": "B2g", "area_percent_of_strongest": "<1", "kinetic_energy_and_motion": "Ba 98%"}, {"frequency_cm-1": 130, "symmetry": "A1g", "area_percent_of_strongest": 25, "kinetic_energy_and_motion": "Ba 100%"}, {"frequency_cm-1": 167, "symmetry": "A1g", "area_percent_of_strongest": 100, "kinetic_energy_and_motion": "Sb 98%"}, {"frequency_cm-1": 167, "symmetry": "B2g", "area_percent_of_strongest": 52, "kinetic_energy_and_motion": "Sb 97%"}, {"frequency_cm-1": 272, "symmetry": "Eg", "area_percent_of_strongest": 22, "kinetic_energy_and_motion": "O 94%; stretches Ba–O"}, {"frequency_cm-1": 296, "symmetry": "B2g", "area_percent_of_strongest": 4, "kinetic_energy_and_motion": "O 98%; stretches Ba–O"}], "optical_modes_by_where_symmetry_allows_them": {"Raman": "3A1g + 2B1g + 4B2g + 6Eg", "infrared": "5A2u + 8Eu", "neither Raman nor infrared": "2A1u + 3A2g + 3B1u + B2u"}, "mean_electronic_permittivity": 6.93}, "ground_state": {"method": "r²SCAN+rVV10", "program": "dft", "energy_above_hull_meV_per_atom": 0, "magnetic_order": "none"}, "notes_on_the_results": {"notes": ["Its lines under 50 cm⁻¹ aren't counted among the strongest, in the shares or in the efficiencies. They lie close to the laser's own line, and their areas go nearly as the inverse square of an unsure frequency. As calculated, and in percent of the strongest line above 50 cm⁻¹, the area is 2 at 48 cm⁻¹.", "A spectrum might not resolve the strongest and the line at 167.3 cm⁻¹. As one line, they would have an efficiency of 1411 × 10⁻⁹ per cm and steradian, but only vibrations that symmetry makes equal count as one line here.", "In the vibration at 167 cm⁻¹, with the largest move of an atom taken as 0.1 Å, the first-order changes of length include +0.20 Å for Sb–Sb (2.88 Å long), −0.08 to +0.05 Å for Ba–Sb (3.54 to 3.86 Å long, and changing most at 3.86) and −0.05 to 0.00 Å for Rb–Sb (3.61 to 4.12 Å long, and changing most at 3.61).", "For the three strongest lines above 50 cm⁻¹, the sites with at least 15% of the kinetic energy are: Sb2 (98%) in the A1g line at 167 cm⁻¹; Sb2 (97%) in the B2g line at 167 cm⁻¹; Sb2 (87%) in the Eg line at 93 cm⁻¹. An element's sites are numbered in the structure's order.", "With a least direct gap of only 1.27 eV in r²SCAN+rVV10, the Raman strengths are rough, and in our test a gap of 1.2 eV gave ZnO the wrong strongest line. They grow fast as a gap narrows, so any error in the gap shows in them, and a laser of 2.33 eV that is near the real gap, or above it, gives other strengths, by resonance.", "A separate calculation of its harmonic spectrum, by frozen waves, found no imaginary mode at its own wavevectors."]}, "run_times": {"this_property": ["r²SCAN+rVV10 finite-difference Γ-point phonons with their ground state (18 atoms, 32 k-points): 2.2 min on 16 vCPUs (Intel Xeon).", "r²SCAN DFPT permittivity and Born charges with their ground state (18 atoms, 32 k-points, further k-points of its own for the field's response): 28 s on 16 vCPUs (AMD EPYC).", "r²SCAN DFPT Raman tensors and χ⁽²⁾ with their ground state (18 atoms, 3×3×3 k-mesh, further k-points of its own for the field's response): 8.9 min on 16 vCPUs (Intel Xeon).", "Together these used 3.1 vCPU-hours."]}}